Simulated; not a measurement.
{"formula": "AgZn4Ga5", "space_group": "C2/m", "property": "relaxed structure and formation energy", "method": {"name": "r²SCAN", "program": "dft", "known_error": "On alloys and other crystals with few anions or none in our tests, it missed measured formation enthalpies by 0.05 eV per atom and volumes by 1.5% on average. Its competing phases and elements may have used any of our builds. Put on one zero, their energies agreed within 0.13 meV per atom in nine of ten, but about one magnetic run in fifty ended in another state."}, "notes": ["The hull is built from a list of measured and predicted phases of these elements, in the same method. Most of those were relaxed by a learned potential and then loosely by DFT, which in a few left the potential's cell as it was.", "In our tests the cohesive energies of 22 transition metals missed by 0.4 eV per atom on average, and a compound carries its elements' errors in proportion.", "The states at the Fermi level are averaged over about 0.1 eV.", "A label such as Zn1 counts that element's sites, in the structure's order.", "The formation energy is relative to fcc Ag, hcp Zn and α-Ga.", "Our list of phases has no other structure of this formula, so none was compared."], "structure": {"cell": {"a": 13.373, "b": 3.897, "c": 7.544, "beta": 119.86}, "sites": [["Ag", "2a", 0, 0, 0], ["Zn", "4i", 0.1737, 0, 0.9215], ["Zn", "4i", 0.4819, 0, 0.2335], ["Ga", "2c", 0, 0, 0.5], ["Ga", "4i", 0.3273, 0, 0.4035], ["Ga", "4i", 0.324, 0, 0.7857]], "relaxed_in": "r²SCAN", "before_relaxation": {"source": "a calculated one from the Alexandria database", "space_group": "C2/m", "cell": {"a": 13.882, "b": 4.053, "c": 7.32, "beta": 119.73}, "sites": [["Ag", "2a", 0, 0, 0], ["Zn", "4i", 0.1744, 0, 0.9265], ["Zn", "4i", 0.4791, 0, 0.2318], ["Ga", "2c", 0, 0, 0.5], ["Ga", "4i", 0.325, 0, 0.3947], ["Ga", "4i", 0.3267, 0, 0.7837]]}}, "values": {"formation_energy_eV_per_atom": 0.101, "energy_above_hull_meV_per_atom": 118, "cohesive_energy_eV_per_atom": 2.19, "band_gap_eV": 0.0, "states_at_fermi_level_per_eV_per_atom": 0.32, "unenhanced_sommerfeld_coefficient_mJ_per_K2_per_mol_of_atoms": 0.76, "density_g_per_cm3": 6.99, "volume_Å3_per_atom": 17.05, "magnetic_order": "none", "dimensions_of_bonding": 3, "is_polar": false, "nearest_neighbours_Å": {"Zn–Zn": 2.64, "Ga–Ga": 2.66, "Zn–Ga": 2.66, "Ag–Zn": 2.67}, "neighbours": {"Ag": "6 Zn (2 at 2.67 and 4 at 2.72 Å) and 4 Ga at 2.86 Å", "Zn1": "4 Zn (2 at 2.64 and 2 at 2.66 Å), 1 Ag at 2.67 Å and 7 Ga at 2.67 to 3.16 Å", "Zn2": "6 Ga at 2.66 to 2.96 Å, 2 Zn at 2.66 Å and 2 Ag at 2.72 Å", "Ga1": "6 Zn (4 at 2.72 and 2 at 2.86 Å) and 4 Ga at 2.83 Å", "Ga2": "5 Zn at 2.66 to 3.16 Å and 5 Ga (2 at 2.66, 2 at 2.83 and 1 at 2.91 Å)", "Ga3": "3 Ga (2 at 2.66 and 1 at 2.91 Å), 5 Zn (2 at 2.67, 2 at 2.93 and 1 at 2.96 Å) and 2 Ag at 2.86 Å"}, "shortest_distances_of_other_pairs_Å": {"Ag–Ag": 3.9}, "lowest_mixture_of_other_formulas": [{"formula": "Ga", "share_of_atoms": 0.5}, {"formula": "AgZn5", "space_group": "P-62m", "share_of_atoms": 0.4, "formation_energy_eV_per_atom": -0.032, "structure_is_from": "OQMD"}, {"formula": "AgZn2", "space_group": "Fd-3m", "share_of_atoms": 0.1, "formation_energy_eV_per_atom": -0.048, "structure_is_by_analogy": true}], "energy_above_that_mixture_meV_per_atom": 118}, "notes_on_the_results": {"notes": ["DFT reaches this structure both by itself and after a learned potential has taken the relaxation's first steps. No distortion of lower symmetry was looked for, except any that an order of spins or orbitals brings, so the crystal may be unstable against one.", "No lower state came from starting with parallel spins."]}, "run_times": {"relaxation_and_ground_state": ["The learned potential PET-MAD, first guess at the structure, which DFT may not use (10 atoms): 15 s on 4 vCPUs (AMD EPYC).", "r²SCAN single point, 3 runs (10 atoms): from 27 s (60 k-points, spin-polarised) to 38 s (189 k-points, light settings) on 4 vCPUs (Intel Xeon), summing to 1.7 min.", "r²SCAN single point, 3 runs (10 atoms): from 10 s (189 k-points, spin-polarised, light settings) to 22 s (560 k-points) on 16 vCPUs (Intel Xeon), summing to 48 s.", "r²SCAN relaxation, 6 runs (10 atoms): from 7 s (225 k-points, 6 steps) to 85 s (560 k-points, 16 steps) on 16 vCPUs, summing to 2.7 min.", "r²SCAN single point with band energies (10 atoms, 288 k-points, bands at 386 k-points): 16 s on 16 vCPUs (Intel Xeon).", "Together these used 68 vCPU-minutes."]}}